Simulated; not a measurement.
{"title": "Cd dissolved in Mo₃Si", "series": ["Cd in silicides, between the sites", "Cd in silicides, on a metal's site", "Cd in silicides, on a non-metal's site", "Guests in Mo₃Si, between the sites", "Guests in Mo₃Si, on the Mo site", "Guests in Mo₃Si, on the Si site"], "method": "Plane-wave PAW DFT in our DFT code, in a neutral periodic cell of the ideal crystal, of fixed size, at 0 K, with no zero-point energy or spin–orbit coupling. The learned potentials PET-MAD-S 1.6 and PET-OMat-S 1.0 proposed starting structures, and give none of the values. r²SCAN relaxed them with quicker settings: a 2×2×2 k-mesh, a smearing of 0.2 eV, coarser grids, larger cores for a host's late metals, and plane waves that fade out around 390 eV. r²SCAN's energies are single points at those structures, on a 5×5×5 mesh (interpolated from a coarser one) with that cutoff at 450 eV and a search for lower electronic and magnetic states, and are extrapolated from a smearing of 0.1 eV to none. PBEsol, RPBE and optB86b-vdW gave single points on the coarse mesh, with spin only where r²SCAN has moments and with those structures stretched to each one's own lattice, and take r²SCAN's correction for the mesh.", "definitions": "A solution energy is that of putting one guest atom in the crystal, and is positive where that costs energy. The guest comes from hexagonal close-packed Cd. A removed host atom goes to a reservoir at either of two limits. Each is where the host meets that pure element (body-centred cubic Mo; diamond-cubic Si) or, if that comes first, where the other element's vacancies cost nothing. Each method has its own limits, which are named as in r²SCAN. These are outer bounds, which ignore antisites, the host's other compounds and any that the guest would form. A relaxation volume is by how much the defect would swell a free crystal, from the cell's pressure. The strain energy is roughly what that swelling would take off the solution energy, and hasn't been taken off. A route's highest saddle includes the making of any vacancy, and so is its activation energy in equilibrium, along its easiest direction. Routes and sites that aren't listed aren't compared, and may be lower.", "known_errors": "These solution energies haven't been checked against measurements. Interstitials' barriers in compounds haven't been checked against measurements. In compounds, activation energies were on average 51% off the measured ones, and 9 of 10 were too high. That misses our mark for the values. In tests, a final mesh 1.6 times as dense moved 9 solution energies by 0.03 eV on average (0.9% of their size, and 0.06 eV at most). Cells of twice the size moved 15 solution energies by 0.05 eV on average (1.4% of their size, and 0.19 eV at most). VASP in our DFT code's place moved 9 solution energies by 0.01 eV on average (0.3% of their size, and 0.03 eV at most).", "doubts": ["Some of these results are doubtful; see the notes after them."], "host": {"name": "Mo₃Si", "structure": "Cr₃Si type (A15)", "space_group": "Pm-3n (223)", "r²SCAN lattice constants, Å": [4.884, 4.884, 4.884], "r²SCAN bulk modulus, GPa": 264, "supercell": "128 sites, at least 13.81 Å from their images", "formation energy, eV per atom": {"r²SCAN": -0.33, "PBEsol": -0.37, "RPBE": -0.31, "optB86b-vdW": -0.31}, "r²SCAN mean Bader charges, e": {"Mo": 0.21, "Si": -0.62}, "r²SCAN chemical potentials, in eV from the pure elements'": {"Mo-rich": {"Mo": 0.0, "Si": -1.32}, "Si-rich": {"Mo": -0.44, "Si": 0.0}}}, "sites": {"on the Mo site": {"solution energy, eV": {"against pure Mo": {"r²SCAN": 3.43, "PBEsol": 3.34, "RPBE": 3.37, "optB86b-vdW": 3.3}, "Mo-rich": {"r²SCAN": 3.43, "PBEsol": 3.34, "RPBE": 3.37, "optB86b-vdW": 3.3}, "Si-rich": {"r²SCAN": 2.99, "PBEsol": 2.85, "RPBE": 2.97, "optB86b-vdW": 2.89}}, "agreement": "r²SCAN, PBEsol, RPBE and optB86b-vdW put its value against pure Mo from 3.30 to 3.43 eV, a spread of 4% of r²SCAN's value.", "in r²SCAN": {"guest's nearest atoms' distances, Å": {"Mo": [2.55, 2.55, 3.01, 3.01, 3.01, 3.01, 3.01, 3.01, 3.01, 3.01], "Si": [2.76, 2.76, 2.77, 2.77]}, "guest's Bader charge, e": 0.06, "guest's Bader volume, Å³": 14.5, "guest's moment, μB": 0.0, "relaxation volume, Å³": 5.4, "those distances in the perfect crystal, Å": {"Mo": [2.44, 2.44, 2.99, 2.99, 2.99, 2.99, 2.99, 2.99, 2.99, 2.99], "Si": [2.73, 2.73, 2.73, 2.73]}, "guest's distance from the site, Å": 0.0, "largest move of a host atom, Å": 0.11, "strain energy of the fixed cell, eV": 0.01, "atoms around the guest (x y z from it, Å)": "Mo -2.55 0.00 0.00; Mo 2.55 0.00 0.00; Si 1.25 -2.46 0.00; Si -1.24 0.00 -2.47; Si -1.24 0.00 2.47; Si 1.25 2.47 0.00; Mo -1.24 -2.45 -1.23; Mo -1.24 -2.45 1.23; Mo -1.24 2.45 -1.23; Mo -1.24 2.45 1.23; Mo 1.24 -1.23 -2.45; Mo 1.24 -1.23 2.45; Mo 1.24 1.23 -2.45; Mo 1.24 1.23 2.45"}}, "on the Si site": {"solution energy, eV": {"against pure Si": {"r²SCAN": 2.69, "PBEsol": 2.71, "RPBE": 2.72, "optB86b-vdW": 2.52}, "Mo-rich": {"r²SCAN": 1.37, "PBEsol": 1.23, "RPBE": 1.49, "optB86b-vdW": 1.3}, "Si-rich": {"r²SCAN": 2.69, "PBEsol": 2.71, "RPBE": 2.72, "optB86b-vdW": 2.52}}, "agreement": "r²SCAN, PBEsol, RPBE and optB86b-vdW put its value against pure Si from 2.52 to 2.72 eV, a spread of 7% of r²SCAN's value.", "in r²SCAN": {"guest's nearest atoms' distances, Å": {"Mo": [2.79, 2.79, 2.79, 2.79, 2.79, 2.79, 2.79, 2.79, 2.8, 2.8, 2.8, 2.8]}, "guest's Bader charge, e": -0.39, "guest's Bader volume, Å³": 15.4, "guest's moment, μB": 0.0, "relaxation volume, Å³": 6.6, "those distances in the perfect crystal, Å": {"Mo": [2.73, 2.73, 2.73, 2.73, 2.73, 2.73, 2.73, 2.73, 2.73, 2.73, 2.73, 2.73]}, "guest's distance from the site, Å": 0.0, "largest move of a host atom, Å": 0.07, "strain energy of the fixed cell, eV": 0.02, "atoms around the guest (x y z from it, Å)": "Mo 1.24 0.00 -2.50; Mo 2.51 1.24 0.00; Mo 1.24 0.00 2.50; Mo -1.24 0.00 2.50; Mo -1.24 0.00 -2.50; Mo -2.51 -1.24 0.00; Mo 2.51 -1.24 0.00; Mo -2.51 1.24 0.00; Mo 0.00 -2.51 1.24; Mo 0.00 2.51 -1.24; Mo 0.00 2.51 1.24; Mo 0.00 -2.51 -1.24"}}, "added, as an interstitial": {"solution energy, eV": {"r²SCAN": 8.38, "PBEsol": 8.17, "RPBE": 7.88, "optB86b-vdW": 7.88}, "agreement": "r²SCAN, PBEsol, RPBE and optB86b-vdW put it from 7.88 to 8.38 eV, a spread of 6% of r²SCAN's value.", "in r²SCAN": {"form": "The guest is on a site of Si, 0.03 Å from its centre. Empty or shared site: Mo (2.8 Å from the guest). An atom of Si (2.5 Å from the guest) lies off the sites, 2.29 Å from an atom of Mo. An atom of Mo (3.7 Å from the guest) lies off the sites, 2.29 Å from an atom of Si.", "guest's nearest atoms' distances, Å": {"Si": [2.52], "Mo": [2.76, 2.77, 2.78, 2.78, 2.79, 2.79, 2.81, 2.84, 2.86, 2.88, 2.91]}, "guest's Bader charge, e": -0.33, "guest's Bader volume, Å³": 15.4, "guest's moment, μB": 0.0, "relaxation volume, Å³": 27.2, "atoms around the guest (x y z from it, Å)": "Si -1.26 -2.03 0.82; Mo 2.47 -0.02 -1.23; Mo 1.20 2.49 0.02; Mo 2.47 -0.02 1.26; Mo -0.03 1.22 -2.50; Mo -1.26 2.48 0.03; Mo -2.51 -0.08 -1.22; Mo 1.12 -2.57 -0.04; Mo -0.01 1.26 2.55; Mo -2.55 0.04 1.31; Mo 0.05 -1.23 -2.61; Mo 0.03 -1.19 2.65", "strain energy of the fixed cell, eV": 0.33}}}, "compared": {"Mo-rich": {"lowest of these sites": {"r²SCAN": "Si site", "PBEsol": "Si site", "RPBE": "Si site", "optB86b-vdW": "Si site"}, "each route's highest saddle over the guest on its lowest site, eV": {"as an interstitial": {"r²SCAN": 9.02, "PBEsol": 8.91, "RPBE": 8.39, "optB86b-vdW": 8.57}, "by Mo vacancies": {"r²SCAN": 6.18, "PBEsol": 6.27, "RPBE": 5.54, "optB86b-vdW": 5.85}}, "lowest of these routes": {"r²SCAN": "by Mo vacancies", "PBEsol": "by Mo vacancies", "RPBE": "by Mo vacancies", "optB86b-vdW": "by Mo vacancies"}}, "Si-rich": {"lowest of these sites": {"r²SCAN": "Si site", "PBEsol": "Si site", "RPBE": "Si site", "optB86b-vdW": "Si site"}, "each route's highest saddle over the guest on its lowest site, eV": {"as an interstitial": {"r²SCAN": 7.7, "PBEsol": 7.43, "RPBE": 7.17, "optB86b-vdW": 7.35}, "by Mo vacancies": {"r²SCAN": 3.97, "PBEsol": 3.8, "RPBE": 3.5, "optB86b-vdW": 3.81}}, "lowest of these routes": {"r²SCAN": "by Mo vacancies", "PBEsol": "by Mo vacancies", "RPBE": "by Mo vacancies", "optB86b-vdW": "by Mo vacancies"}}}, "notes_on_the_results": {"doubts": ["The route as an interstitial has doubts, which its own record lists.", "The route by Mo vacancies has doubts, which its own record lists."]}, "run_times": ["r²SCAN relaxation of the perfect supercell, in our DFT code (128 atoms): 153 s on 16 vCPUs (Intel Xeon).", "r²SCAN single points at the full cutoff, on the fine mesh with a search for lower electronic states, and on the coarse mesh, in our DFT code, 7 runs (128 to 129 atoms): 41 to 45 s each on one H100.", "single points in PBEsol, RPBE, optB86b-vdW, in our DFT code, 4 runs (128 to 129 atoms): 11 to 42 s each on one H100.", "relaxations of a reference crystal or molecule in each functional, in our DFT code, 8 runs (1 to 8 atoms): 5 to 22 s each on 8 vCPUs (AMD EPYC, Intel Xeon 6975P-C, Intel Xeon Platinum 8488C).", "a search for single sites' forms with the learned potential PET-MAD-S 1.6, which only proposes structures, 2 runs (128 atoms): 110 to 139 s each on 4 vCPUs (AMD EPYC).", "r²SCAN relaxations of one site, in our DFT code, 2 runs (128 atoms): 150 to 238 s each on 8 vCPUs (AMD EPYC 9755).", "a search for forms and paths with the learned potential PET-MAD-S 1.6, which only proposes structures (129 atoms): 4,370 s on 8 vCPUs (AMD EPYC).", "a stretch of the search for the lowest path, which is many r²SCAN relaxations and elastic bands, in our DFT code (129 atoms): 2,088 s on one H100."]}